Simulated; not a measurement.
{"formula": "HfCoSb", "space_group": "F-43m", "property": "the elastic constants, and the bulk, shear and Young's moduli", "method": {"name": "small strains, starting from the crystal as relaxed in OFR2", "program": "VASP 6.6.1", "run_in": "OFR2", "as_run": ["VASP strained the relaxed crystal, in OFR2."], "in_general": "The cell is strained slightly along each independent direction, its atoms are relaxed, and the elastic constants are read from the stresses, in the ground state's own method and magnetic order. The moduli are Hill's means for a dense polycrystal at 0 K. They say how a perfect crystal gives at first, and nothing of when it yields or breaks. Our DFT code, VASP or ABINIT gives the forces and stresses, and our own scripts fit the constants to them. Outside our DFT code they also relax the atoms, and they correct VASP's stress for its cutoff."}, "notes": ["VASP strained the relaxed crystal, in OFR2."], "structure": {"cell": {"a": 6}, "sites": [["Hf", "4a", 0, 0, 0], ["Co", "4c", 0.25, 0.25, 0.25], ["Sb", "4b", 0.5, 0.5, 0.5]], "relaxed_in": "OFR2", "starting_structure": "a calculated one from the Open Quantum Materials Database"}, "values": {"bulk_modulus_in_GPa": 157, "shear_modulus_in_GPa": 90, "Young's_modulus_in_GPa": 227}, "notes_on_the_results": {"notes": ["Elastic constants in GPa (atoms relaxed under strains of about 1%): C₁₁ = 302, C₁₂ = 84.6, C₄₄ = 79.2.", "A polycrystal, by Hill's mean: bulk modulus 157 GPa, shear modulus 90.0 GPa, Young's modulus 227 GPa, Poisson's ratio 0.26."]}, "run_times": {"this_calculation": ["The learned potential PET-OMat, finite-difference Hessian to precondition DFT's relaxation, 2 runs (3 atoms): 11 s each on 4 vCPUs (AMD EPYC).", "VASP, OFR2 relaxation in a fixed cell for the elastic constants, 2 runs (3 atoms, 7×7×7 k-mesh, 2 steps): 95 to 97 s each on 16 vCPUs (Intel Xeon).", "Together these used 53 vCPU-minutes."]}}